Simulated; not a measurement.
{"formula": "NbSb3(PO4)6", "space_group": "R3", "property": "effective masses", "method": {"name": "r²SCAN without spin–orbit coupling or phonons, as the bare bands' conductivity masses, averaged over each edge's carriers at 300 K", "program": "The DFT code and BoltzTraP2 26.3.1", "known_error": "We have no test on bands as narrow as its holes', whose masses depend strongly on the functional, and whose real carriers often hop as small polarons, while in our tests the electrons' masses of 12 semiconductors were 8% off HSE06's."}, "notes": ["A carrier's mass is the harmonic mean over directions.", "The distance to the next band is the least at one k-point, among the states within 0.1 eV of the edge.", "Coordinates of k are in the reciprocal axes of the conventional cell.", "The remaining notes are on the crystal's structure and ground state.", "The gap in r²SCAN is typically 20 to 30% too narrow, by our tests."], "caution": "The crystal's structure or ground state is in some doubt; see the notes after the results.", "values": {"electron_mass_mₑ": 0.78, "electron_masses_by_direction_mₑ": {"in the ab plane": 0.74, "along c": 0.86}, "electron_density_of_states_mass_mₑ": 0.75, "effective_density_of_conduction_states_at_300_K_per_cm3": 1.6e+19, "conduction_bottom_at": "Γ", "distance_to_the_next_conduction_band_eV": 0.5, "hole_mass_mₑ": 9.2, "hole_masses_by_direction_mₑ": {"in the ab plane": 10, "along c": 7.7}, "hole_density_of_states_mass_mₑ": 9.4, "effective_density_of_valence_states_at_300_K_per_cm3": 7.2e+20, "valence_top_at": "zone-boundary point k = (0.5, 0, 0.5)", "distance_to_the_next_valence_band_eV": 1.59}, "structure": {"cell": {"a": 8.567, "c": 22.251}, "sites": [["Nb", "3a", 0, 0, -0.0034], ["Sb", "3a", 0, 0, 0.2117], ["Sb", "3a", 0, 0, 0.4958], ["Sb", "3a", 0, 0, 0.7151], ["P", "9b", -0.0296, 0.2532, 0.1082], ["P", "9b", 0.0528, 0.6769, 0.2747], ["O", "9b", -0.0568, 0.145, 0.0501], ["O", "9b", 0.0824, 0.8686, 0.2633], ["O", "9b", 0.0029, 0.1783, 0.7707], ["O", "9b", 0.0657, 0.8452, 0.5583], ["O", "9b", 0.2131, 0.4462, 0.8292], ["O", "9b", 0.1583, 0.7006, 0.3339], ["O", "9b", 0.1204, 0.6361, 0.6188], ["O", "9b", 0.1628, 0.3944, 0.1154]], "relaxed_in": "r²SCAN", "starting_structure": "a calculated one from the Materials Project"}, "ground_state": {"method": "r²SCAN", "program": "dft", "energy_above_hull_meV_per_atom": 2, "magnetic_order": "none"}, "notes_on_the_results": {"notes": ["The remaining notes are on the crystal's structure and ground state.", "The crystal's relaxation moved far from the starting structure."]}, "run_times": {"this_property": ["r²SCAN single point with band energies, 5 runs (34 atoms, 25 k-points): from 11 s (bands at 23 k-points) to 2.0 min (bands at 320 k-points) on 16 vCPUs (AMD EPYC), summing to 4.5 min.", "BoltzTraP2, band interpolation and Boltzmann transport (34 atoms, 2 bands, 239 irreducible k-points): 2 s on 4 vCPUs (Intel Xeon).", "Together these used 73 vCPU-minutes."]}}